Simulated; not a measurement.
{"formula": "NaZnP", "space_group": "P4/nmm", "property": "point defect", "of": {"defect": "Zn vacancy"}, "method": {"name": "HSE06 supercell at one k-point, with the atoms held where r²SCAN left them after a search in PBEsol, and corrected for its size", "program": "VASP 6.6.1, with our DFT code for the band gap and the permittivities, and pydefect 0.10.1 for the correction"}, "notes": ["Charges from +4 to −2 were calculated, in a supercell of 48 atoms whose images lie 10.6 Å apart. There, at one mean-value k-point, away from Γ, VASP relaxed 25 defect structures with PBEsol, and then, with r²SCAN, the best at each charge that the defect held. A relaxation stops, often at its first step in the second functional, once it is predicted to gain under 4 meV more in the first or 8 meV in the second, and that gain is counted. One that runs out of steps may have up to 50 meV left. The size correction (after Kumagai and Oba) uses a static permittivity of 10.8 to 18.2 by axis.", "At a charge of 0 or above, the vacancy's holes can bond the anions around it in many ways. So further starting structures brought those anions together, or moved one towards the empty site. The most promising new structures, if any, were also relaxed in r²SCAN, and count where it finds them clearly lower. A still lower one isn't ruled out.", "A shallow level's depth isn't the hybrid's own, since the model takes its mass and permittivity from the study in r²SCAN.", "The remaining notes are on the crystal's structure and ground state.", "A real form can lie above another if it is made at high pressure or temperature. DFT can also misrank two forms, as r²SCAN puts rutile above anatase, and hcp Co above bcc.", "The gap in r²SCAN is typically 20 to 30% too narrow, by our tests."], "caution": "The crystal's structure or ground state is in some doubt; see the notes after the results.", "structure": {"origin_choice": 2, "cell": {"a": 4.03, "c": 6.864}, "sites": [["Na", "2c", 0.25, 0.25, 0.3552], ["Zn", "2a", 0.75, 0.25, 0], ["P", "2c", 0.25, 0.25, 0.7886]], "relaxed_in": "r²SCAN", "starting_structure": "a calculated one from the Materials Project"}, "values": {"host_band_gap_eV": 1.77, "stable_charges": [0, -1, -2], "transition_levels": [{"charges": "0/-1", "above_valence_band_eV": 0.04, "below_conduction_band_eV": 1.73, "kind": "shallow acceptor"}, {"charges": "-1/-2", "above_valence_band_eV": 0.15, "below_conduction_band_eV": 1.62, "kind": "shallow acceptor"}]}, "ground_state": {"method": "r²SCAN", "program": "our DFT code", "energy_above_hull_meV_per_atom": 21, "magnetic_order": "none"}, "notes_on_the_results": {"notes": ["VASP then ran HSE06 on three of the defect's structures and on the perfect cell, with the atoms held. Those are the states that were stable in r²SCAN or might become so, and the hybrid hasn't tested any other charge. The valence-band top is the perfect cell's highest level, moved by r²SCAN's step from its k-point to the true top, and the gap of 1.8 eV is HSE06's by our DFT code.", "As the Fermi level rises through the gap, the defect's charge goes from 0 to −1, then −2. (0/−1) is shallow: no deeper state of its hole was found, and a hydrogen-like model with a calculated band mass of 0.64 free-electron masses binds it by roughly 0.038 eV. (−1/−2) is shallow: no deeper state of its hole was found, and a hydrogen-like model with a calculated band mass of 0.64 free-electron masses binds it by roughly 0.15 eV. No positive state was found to be stable in the gap.", "Counting from the valence-band top, the study from r²SCAN's energies, in the same gap, has (0/−1) shallow, about 0.038 eV from the valence-band top by a hydrogen-like model; (−1/−2) shallow, about 0.15 eV from the valence-band top by a hydrogen-like model.", "At a charge of −2, its 4 nearest P (at first 2.48 Å away) move about 0.1 Å outwards, and its 4 nearest Zn (at first 2.85 Å away) move about 0.15 Å inwards.", "The remaining notes are on the crystal's structure and ground state.", "The crystal lies 21 meV per atom above another structure of this formula, one built by analogy with a form of KZnP, in space group P6_3/mmc."], "on_the_method": {"known_error": "This sort of defect wasn't checked systematically, but donors' levels deeper than 0.1 eV were 0.3 eV from measured ones on average, and anion vacancies' 0.5 eV."}}, "run_times": {"this_property": ["Our DFT code, r²SCAN single point (6 atoms, 96 k-points): 4 s on 4 vCPUs (AMD EPYC).", "Our DFT code, HSE06 single point with band energies (6 atoms, 128 k-points, bands at 3 k-points): 28 s on 16 vCPUs (AMD EPYC).", "Our DFT code, r²SCAN single point with band energies (6 atoms, 245 k-points, bands at 4 k-points): 4 s on 4 vCPUs (AMD EPYC).", "Our DFT code, r²SCAN DFPT Γ-point phonons, permittivity and Born charges with their ground state (6 atoms, 192 k-points, 1,352-point k-mesh for the density and further k-points of its own for the field's response): 36 s on 16 vCPUs (Intel Xeon).", "pydefect, finite-size charge corrections, 26 runs: 2 to 3 s each on 4 vCPUs, summing to 60 s.", "Its runs, timed or not, include those on the perfect crystal, and the semilocal search for the defect's structures."]}}